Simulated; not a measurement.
{"formula": "CaZr4(PO4)6", "space_group": "R-3", "property": "pair of antisites", "of": {"defect": "Ca and Zr on each other's sites", "charge": 0}, "method": {"name": "r²SCAN supercell, relaxed in a fixed cell", "program": "dft", "known_error": "It wasn't checked against measurement; in our tests larger cells changed it by up to 0.52 eV, and may change it by more where the two atoms aren't neighbours or leave their sites."}, "notes": ["Two nearby atoms of unlike elements, from among Ca and Zr, were exchanged in a supercell of 140 atoms that repeats every 12.7 Å, and all atoms were relaxed in the fixed cell.", "Only the neutral defect was calculated, though in a crystal with a gap a charged one may cost less.", "An element's sites are numbered in the order in which the structure lists them.", "The remaining notes are on the crystal's structure and ground state.", "The gap in r²SCAN is typically 20 to 30% too narrow, by our tests."], "structure": {"cell": {"a": 8.857, "c": 22.641}, "sites": [["Ca", "3a", 0, 0, 0], ["Zr", "6c", 0, 0, 0.1485], ["Zr", "6c", 0, 0, 0.3613], ["P", "18f", 0.0109, 0.293, 0.7469], ["O", "18f", 0.0086, 0.1964, 0.8036], ["O", "18f", 0.0131, 0.8302, 0.917], ["O", "18f", 0.0406, 0.2132, 0.4096], ["O", "18f", 0.042, 0.2088, 0.6932]], "relaxed_in": "r²SCAN", "starting_structure": "a calculated one from the Materials Project"}, "values": {"energy_to_exchange_two_nearby_atoms_eV": 3.4}, "ground_state": {"method": "r²SCAN", "program": "dft", "energy_above_hull_meV_per_atom": 0, "magnetic_order": "none"}, "notes_on_the_results": {"notes": ["The cheapest pair is Ca–Zr1 (3.36 Å), whose exchange takes 3.40 eV.", "The mean distance to the atoms that were nearest to each site goes from 2.45 to 2.16 Å with Zr on Ca's site (6 O, which end at 2.04 to 2.27 Å) and from 2.09 to 2.34 Å with Ca on Zr1's site (6 O, which end at 2.14 to 2.54 Å). The distances that shorten by 0.4 Å or more, to under 3.6 Å, are 3 O–Zr from 2.45 to 2.04 Å, 3 O–O from 3.59 to 3.15 Å and 6 O–O from 4.07 to 3.37 Å.", "The crystal's gap in r²SCAN is 4.98 eV, and the swap leaves 6.0 electrons in it, about 0.4 eV above the valence band, and 6.0 empty states in it, about 4.0 eV above the valence band. Further empty levels lie down to about 0.2 eV under the conduction band, and further filled levels lie up to about 0.2 eV above the valence band.", "A learned potential (PET-OMat) gave DFT its first guess, and found no other low minimum by pushing the atoms around this pair, leaving aside any in which it goes back. A further pair was relaxed only with that potential, which puts Ca–Zr2 (5.15 Å) higher, though it can misrank them."]}, "run_times": {"this_property": ["The learned potential PET-OMat, relaxations of a supercell with an antisite pair (140 atoms, 2 defect positions): 5.7 min on 16 vCPUs (AMD EPYC).", "r²SCAN relaxation in a fixed cell, 2 runs (140 atoms, 4 k-points): 38 s (7 steps) and 61 s (6 steps) on 16 vCPUs (AMD EPYC).", "r²SCAN single point, 5 runs: from 11 s (35 atoms, 108 k-points) to 2.6 min (140 atoms, 3×3×3 k-mesh) on 16 vCPUs (AMD EPYC), summing to 5.1 min.", "r²SCAN single point (35 atoms, 16 k-points): 10 s on 4 vCPUs (AMD EPYC).", "Together these used 3.3 vCPU-hours.", "Its runs, timed or not, include those on the perfect crystal."]}}